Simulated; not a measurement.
{"formula": "Cm2Sn2O7", "space_group": "Fd-3m", "property": "Mössbauer parameters", "of": {"nucleus": "119Sn"}, "method": {"name": "r²SCAN", "program": "dft", "known_error": "In our tests its isomer shifts missed 27 measured ones by 0.12 mm/s on average, and its splittings were typically a quarter off, and too large for tin(II)."}, "notes": ["The parameters are for atoms at rest. Velocities are for the γ ray of 23.87 keV. The splitting has the sign of eQVzz, for the excited level's tabulated quadrupole moment Q of −132 mb (Stone, IAEA, INDC(NDS)-0833, 2021).", "The hyperfine field rests on the calculated magnetic order, leaves out its orbital and dipolar parts, and isn't given as a value. At Sb in Pd₂MnSb it was 15% too large (Phys. Rev. C 13, OSTI 7362589).", "The isomer shift is against CaSnO₃ or SnO₂, from the density at the nucleus by a straight line that is fitted to the measured shifts of 27 sites. How well it ranks similar crystals hasn't been tested.", "Spin–orbit coupling is left out, which can move the gradients at and beside Cm and Sn. In our tests it moved some heavy elements' by next to nothing, and Bi's in Bi₂Se₃ by over half.", "The gradients are those of the magnetic state, whose order, uneven filling of the orbitals or slight distortion can give a site a gradient or an asymmetry that the structure's symmetry forbids.", "The remaining notes are on the crystal's structure and ground state.", "Nearly all the compounds of Cm from which the hull is built are copies of like elements' compounds, so a missing competing phase is likelier than usual.", "The gap in r²SCAN is typically 20 to 30% too narrow, by our tests.", "With spin–orbit coupling a gap in r²SCAN is usually too narrow, so it needn't be nearer the real one than the gap without.", "r²SCAN can choose the wrong magnetic order, or give one to a crystal that really has none."], "values": {"sites": {"Sn": {"isomer_shift_mm_per_s": 0.13, "quadrupole_splitting_mm_per_s": -0.58, "Vzz_1e21_V_per_m2": 7.0, "asymmetry": 0, "Vzz_axis": "along ⟨111⟩", "contact_hyperfine_field_T": null}}}, "structure": {"origin_choice": 2, "cell": {"a": 10.583}, "sites": [["Cm", "16c", 0, 0, 0], ["Sn", "16d", 0.5, 0.5, 0.5], ["O", "8a", 0.125, 0.125, 0.125], ["O", "48f", 0.4169, 0.125, 0.125]], "relaxed_in": "r²SCAN", "starting_structure": "a guess, made by putting other elements into another crystal's structure, with its cell estimated from like compounds, by learned potentials and a fit to DFT's volumes"}, "ground_state": {"method": "r²SCAN", "program": "dft", "energy_above_hull_meV_per_atom": 0, "magnetic_order": "antiferromagnetic"}, "notes_on_the_results": {"notes": ["At Sn the calculation gives a contact hyperfine field of size 1.8 T.", "By Löwdin's projections, Sn's valence shell holds 0.82 s and 1.47 p electrons, of which the p orbital along the axis of Vzz holds 0.48 electrons, and the two across it 0.50 each on average. These counts move charge from anions to cations, so they compare only between sites with like neighbours, and to about 0.03 electron. In our tests an imbalance of under 0.2 electron followed the gradient poorly. In a few test crystals an s electron was worth about +3.6 mm/s of shift, and a p electron −0.4."]}, "run_times": {"this_property": ["r²SCAN single point with electric field gradients (22 atoms, 5×5×5 k-mesh, spin-polarised): 16 s on 16 vCPUs (AMD EPYC).", "r²SCAN single point (22 atoms, 5×5×5 k-mesh, spin-polarised): 43 s on 16 vCPUs (Intel Xeon).", "Together these used 16 vCPU-minutes."]}}